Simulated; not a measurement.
{"formula": "Pd3Pt3Zn", "space_group": "P6_3/m", "property": "relaxed structure and formation energy", "method": {"name": "r²SCAN", "program": "dft", "known_error": "On alloys and other crystals with few anions or none in our tests, it missed measured formation enthalpies by 0.05 eV per atom and volumes by 1.5% on average. Its competing phases and elements may have used any of our builds. Put on one zero, their energies agreed within 0.13 meV per atom in nine of ten, but about one magnetic run in fifty ended in another state."}, "notes": ["A learned potential took the relaxation's first steps, and DFT finished it. No distortion of lower symmetry was looked for, except any that an order of spins or orbitals brings, so the crystal may be unstable against one.", "The values with spin–orbit coupling rest on a further run, with no atom moved and the spins started along c. All the others leave it out.", "The hull is built from a list of measured and predicted phases of these elements, in the same method. Most of those were relaxed by a learned potential and then loosely by DFT, which in a few left the potential's cell as it was.", "In our tests the cohesive energies of 22 transition metals missed by 0.4 eV per atom on average, and a compound carries its elements' errors in proportion.", "The states at the Fermi level are averaged over about 0.1 eV.", "The formation energy is relative to fcc Pd (ferromagnetic in r²SCAN, unlike the real metal; the moments lower that metal by about 10 meV per Pd atom), fcc Pt and hcp Zn.", "Our list of phases has no other structure of this formula, so none was compared."], "caution": "Some of these results are doubtful; see the notes after them.", "structure": {"cell": {"a": 7.262, "c": 4.578}, "sites": [["Pd", "6h", 0.4731, 0.0909, 0.25], ["Pt", "6h", 0.0472, 0.8061, 0.25], ["Zn", "2c", "1/3", "2/3", 0.25]], "relaxed_in": "r²SCAN", "before_relaxation": {"source": "a calculated one from the Alexandria database", "space_group": "P6_3/m", "cell": {"a": 7.327, "c": 4.621}, "sites": [["Pd", "6h", 0.4731, 0.0909, 0.25], ["Pt", "6h", 0.0471, 0.807, 0.25], ["Zn", "2c", "1/3", "2/3", 0.25]]}}, "values": {"formation_energy_eV_per_atom": -0.174, "energy_above_hull_meV_per_atom": 64, "cohesive_energy_eV_per_atom": 4.58, "band_gap_eV": 0.0, "states_at_fermi_level_per_eV_per_atom": 1.28, "unenhanced_sommerfeld_coefficient_mJ_per_K2_per_mol_of_atoms": 3.01, "density_g_per_cm3": 15.4, "volume_Å3_per_atom": 14.94, "magnetic_order": "ferromagnetic", "kind_of_order_is_decided_in_this_method": false, "net_moment_μB_per_formula_unit": 1.27, "formation_energy_with_spin_orbit_eV_per_atom": -0.176, "band_gap_with_spin_orbit_eV": 0.0, "dimensions_of_bonding": 3, "is_polar": false, "nearest_neighbours_Å": {"Pd–Pt": 2.72, "Pd–Zn": 2.72}, "neighbours": {"Pd": "5 Pt at 2.72 to 2.76 Å, 3 Zn (1 at 2.72 and 2 at 2.80 Å) and 4 Pd (2 at 2.77 and 2 at 2.79 Å) [anticuboctahedron]", "Pt": "5 Pd at 2.72 to 2.76 Å, 1 Zn at 2.73 Å and 6 Pt (2 at 2.78 and 4 at 2.80 Å) [anticuboctahedron]", "Zn": "9 Pd (3 at 2.72 and 6 at 2.80 Å) and 3 Pt at 2.73 Å [anticuboctahedron]"}, "lowest_mixture_of_other_formulas": [{"formula": "Pd2Pt3Zn", "space_group": "Fddd", "share_of_atoms": 0.429, "formation_energy_eV_per_atom": -0.274, "structure_is_by_analogy": true}, {"formula": "Pd2Pt5Zn", "space_group": "I4/mmm", "share_of_atoms": 0.286, "formation_energy_eV_per_atom": -0.222, "structure_is_from": "Alexandria"}, {"formula": "Pd6PtZn", "space_group": "Fm-3m", "share_of_atoms": 0.286, "formation_energy_eV_per_atom": -0.2, "structure_is_by_analogy": true}], "energy_above_that_mixture_meV_per_atom": 64}, "notes_on_the_results": {"notes": ["The magnetic order is undecided, since the lowest states are too close to rank with confidence. DFT often gives a metal weak moments that the real one lacks, so this one's may not be real.", "Its states at the Fermi level have no value with spin–orbit coupling, since the ground state and the further runs with it and without it don't all have the same net moment, which may or may not be the coupling's doing.", "The moments vanish in a run with spin–orbit coupling, so the magnetic order that is given may exist only without it."]}, "run_times": {"relaxation_and_ground_state": ["The learned potential PET-MAD, first guess at the structure, which DFT may not use (14 atoms): 11 s on 4 vCPUs (AMD EPYC).", "r²SCAN single point, 6 runs (14 atoms): from 17 s (200 k-points, light settings) to 1.8 min (200 k-points, spin-polarised, light settings) on 4 vCPUs (Intel Xeon), summing to 4.9 min.", "r²SCAN single point, 4 runs (14 atoms): from 13 s (539 k-points) to 82 s (200 k-points, spin-polarised, light settings) on 16 vCPUs (Intel Xeon), summing to 2.4 min.", "r²SCAN relaxation, 2 runs (14 atoms, 5 steps): 15 s (539 k-points) and 23 s (200 k-points, spin-polarised) on 16 vCPUs (Intel Xeon).", "r²SCAN single point with band energies (14 atoms, 539 k-points, bands at 136 k-points, spin-polarised): 40 s on 16 vCPUs (Intel Xeon).", "r²SCAN single point with density of states (14 atoms, 112 k-points, 896-point k-mesh for the density of states, spin-polarised): 34 s on 16 vCPUs (Intel Xeon).", "r²SCAN+SOC single point with density of states, 2 runs (14 atoms, 112 k-points, 896-point k-mesh for the density of states): 83 s to 1.9 min each on 16 vCPUs (Intel Xeon).", "r²SCAN+SOC single point with density of states (14 atoms, 112 k-points, 896-point k-mesh for the density of states): 12 min on 16 vCPUs (Intel Xeon).", "Together these used 5.6 vCPU-hours."]}}